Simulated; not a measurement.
{"formula": "CaGe2VO6", "space_group": "C2/c", "property": "electric field gradients and quadrupole couplings", "method": {"name": "r²SCAN+U (U = 1 eV on V)", "program": "dft", "known_error": "In our tests on 74 crystals, none a known magnet or with a U, 83 quadrupole couplings lay typically 10% from the measured ones, but small ones can be far off, and in four salts with nearly degenerate d orbitals Fe's Mössbauer splittings were mostly 1.6 to 3 times too large."}, "notes": ["The gradients are for atoms at rest. Vzz is the tensor's principal value of largest size. A coupling is the size of eQVzz/h, for the isotope's tabulated quadrupole moment Q (Stone, IAEA, INDC(NDS)-0833, 2021). A site's number counts its element's sites in the structure's order.", "The gradients are those of the magnetic state, whose order, uneven filling of the orbitals or slight distortion can give a site a gradient or an asymmetry that the structure's symmetry forbids. Where it makes a site's atoms differ, the largest is given. An NQR line leaves out the hyperfine field of that order, which would split it.", "The remaining notes are on the crystal's structure and ground state.", "In our tests on oxides, the gap in r²SCAN with a U missed measured ones by 0.5 eV on average, and was about as often too wide as too narrow.", "r²SCAN+U can choose the wrong magnetic order, or give one to a crystal that really has none."], "structure": {"cell": {"a": 10.275, "b": 9.012, "c": 5.418, "beta": 104.23}, "sites": [["Ca", "4e", 0, 0.1965, 0.25], ["Ge", "8f", 0.2126, 0.0991, 0.7729], ["V", "4e", 0, 0.5854, 0.25], ["O", "8f", 0.1137, 0.4057, 0.1389], ["O", "8f", 0.134, 0.2604, 0.6514], ["O", "8f", 0.1415, 0.0333, 0.0239]], "relaxed_in": "r²SCAN+U (U = 1 eV on V)", "starting_structure": "a calculated one from the Materials Project"}, "values": {"sites": {"Ca": {"Vzz_1e21_V_per_m2": -2.8, "asymmetry": 0.75, "isotope": "43Ca", "quadrupole_coupling_size_MHz": 2.77, "highest_NQR_line_MHz": 0.558}, "Ge": {"Vzz_1e21_V_per_m2": -11.3, "asymmetry": 0.59, "isotope": "73Ge", "quadrupole_coupling_size_MHz": 53.5, "highest_NQR_line_MHz": 8.65}, "V": {"Vzz_1e21_V_per_m2": 0.51, "asymmetry": 0.57, "Vzz_axis": "towards a neighbouring O", "isotope": "51V", "quadrupole_coupling_size_MHz": 0.645, "highest_NQR_line_MHz": 0.134}, "O1": {"Vzz_1e21_V_per_m2": 9.99, "asymmetry": 0.19, "isotope": "17O", "quadrupole_coupling_size_MHz": 6.18, "highest_NQR_line_MHz": 1.84}, "O2": {"Vzz_1e21_V_per_m2": 10.2, "asymmetry": 0.14, "isotope": "17O", "quadrupole_coupling_size_MHz": 6.34, "highest_NQR_line_MHz": 1.89}, "O3": {"Vzz_1e21_V_per_m2": 9.9, "asymmetry": 0.6, "isotope": "17O", "quadrupole_coupling_size_MHz": 6.13, "highest_NQR_line_MHz": 1.73}}}, "ground_state": {"method": "r²SCAN+U", "program": "dft", "energy_above_hull_meV_per_atom": 62, "magnetic_order": "antiferromagnetic"}, "notes_on_the_results": {"notes": ["By Löwdin's projections, V's d orbitals hold 3.55 electrons, and dxy + dx²−y² − (dxz + dyz)/2 − dz² is +0.01, with z along the axis of Vzz. These counts move charge from anions to cations, so they compare only between sites with like neighbours, and to about 0.03 electron. A positive imbalance makes Vzz more positive, but uneven p orbitals, which aren't counted, often outweigh it.", "The remaining notes are on the crystal's structure and ground state.", "The crystal's relaxation began in space group P2_1/c with 40 atoms in the primitive cell, and ended within 0.03 Å of the higher symmetry of space group C2/c."]}, "run_times": {"this_property": ["r²SCAN+U single point with electric field gradients (40 atoms, 84 k-points, spin-polarised): 2.3 min on 16 vCPUs (AMD EPYC).", "r²SCAN+U single point (40 atoms, 84 k-points, spin-polarised): 3.3 min on 16 vCPUs (AMD EPYC).", "Together these used 89 vCPU-minutes."]}}